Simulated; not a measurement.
{"material": "amorphous C₅₈B₄₂ at 1.859 g/cm³", "nominal_atomic_percent": {"B": 42.0, "C": 58.0}, "how_its_cells_were_made": "Learned potentials (NEPs) cooled 6 melts of about 100 atoms (starting temperature 3200 to 3400 K) at 7.2 to 29 K/ps, at the stated density. Of several coolings of each, the amorphous one of lowest energy was annealed by the learned potential PET-MAD. The amorphous ones were 4 from NEP89. VASP, in r²SCAN+rVV10 without spin, then relaxed each glass's atoms at 0 K. Springs hindered gas molecules from forming while it was hot. The density is an input. So fast a quench leaves far more dangling bonds than a real film has, and the composition may really crystallise or unmix.", "cell": "Number 4 of 4. One cell's values scatter about the glass's.", "atoms_in_the_cell": {"B": 42, "C": 58}, "structure": {"method": "A learned potential's quench, last relaxed in r²SCAN+rVV10 by our DFT code.", "cubic_cell_side_angstrom": 10.092, "positions_angstrom": {"B": [[7.15, 7.86, 6.59], [5.58, 1.56, 6.09], [7.08, 9.89, 0.5], [7.68, 2.34, 0.93], [9.28, 4.42, 1.24], [2.19, 1.3, 8.45], [0.59, 7.94, 4.59], [5.1, 2.78, 2.14], [0.9, 1.25, 2.31], [4.62, 2.17, 3.84], [7.44, 3.2, 2.89], [0.5, 3.04, 9.24], [5.96, 2.9, 8.91], [7.32, 6.17, 1.53], [2.12, 9.7, 3.51], [4.42, 3.28, 6.75], [6.66, 4.24, 0.56], [2.51, 2.97, 3.14], [9.56, 9.23, 9.24], [6.06, 6.34, 9.06], [0.21, 8.58, 2.35], [9.93, 2.59, 2.83], [4.17, 1.85, 0.55], [3.38, 0.78, 5.7], [4.63, 10.01, 2.02], [2.84, 6.84, 6.13], [5.33, 6.04, 6.39], [8.74, 3.58, 9.08], [5.1, 7.51, 2.25], [9.4, 6.95, 0.79], [9.56, 8.72, 7.44], [5.79, 0.3, 9.3], [0.38, 5.45, 9.03], [1.19, 4.37, 6.65], [9.4, 6.49, 3.08], [3.55, 8.45, 3.95], [6.95, 6.79, 4.25], [5.68, 5.14, 2.74], [3.85, 1.43, 8.18], [9.06, 1.42, 7.67], [8.19, 2.35, 5.41], [2.14, 6.72, 2.98]], "C": [[6.48, 8.59, 7.82], [1.78, 2.22, 9.57], [8.73, 3.05, 1.99], [9.6, 2.93, 5.41], [8.68, 8.14, 6.38], [8.52, 9.22, 0.35], [6.71, 0.82, 6.88], [5.63, 5.33, 7.82], [6.42, 9.98, 7.94], [7.9, 1.45, 6.65], [6.72, 1.1, 1.12], [1.17, 8.02, 7.69], [2.58, 2.18, 0.65], [0.05, 6.8, 9.59], [3.33, 5.87, 3.23], [0.95, 9.9, 2.53], [8.88, 5.85, 1.76], [6.27, 3.85, 2.03], [3.78, 0.92, 4.2], [0.32, 8.0, 8.9], [9.64, 2.83, 7.96], [2.17, 3.98, 5.52], [0.71, 7.23, 3.15], [9.81, 0.18, 8.15], [6.61, 5.71, 0.21], [7.15, 2.61, 4.31], [5.4, 3.95, 7.85], [4.92, 1.68, 9.27], [1.92, 2.29, 1.93], [8.48, 6.97, 4.2], [1.8, 8.91, 4.85], [3.95, 3.43, 2.99], [2.58, 9.49, 6.07], [9.17, 8.51, 1.31], [6.06, 7.91, 9.0], [6.36, 6.89, 5.67], [3.13, 8.21, 5.42], [4.23, 4.82, 3.14], [3.69, 7.25, 2.95], [1.71, 3.32, 4.4], [5.34, 1.31, 1.72], [5.72, 8.91, 10.07], [9.24, 7.66, 5.18], [9.9, 4.23, 9.94], [1.72, 9.29, 7.26], [5.15, 8.74, 1.29], [4.1, 1.71, 6.71], [5.88, 2.25, 4.73], [1.16, 5.51, 7.67], [3.53, 4.32, 5.96], [3.73, 9.91, 3.29], [1.18, 0.35, 7.82], [6.3, 6.58, 2.68], [3.84, 5.66, 6.04], [0.01, 3.36, 6.66], [7.34, 3.14, 9.66], [1.65, 6.74, 7.17], [0.3, 3.02, 4.23]]}}, "density": {"method": "It's an input.", "g_per_cm3": 1.86}, "pressure": {"method": "The static pressure at that density, in r²SCAN+rVV10 by our DFT code.", "known_error": "It was within 1.5 GPa of VASP's in 19 films. It depends on the quench, and isn't a prediction of a deposited film's stress.", "gpa": -1.8}, "thermal_conductivity": {"method": "Calculated by the harmonic theory of Allen and Feldman, in r²SCAN+rVV10 without spin, by our plane-wave PAW DFT code. That relaxed the cell's atoms again at its volume, to 0.003 eV/Å, and found its force constants by perturbation theory, at 500 eV and the k-point (¼, ¼, ¼). They were interpolated to 4×4×4 wavevectors. The long-ranged forces of the Born charges are left out in this cell, where the filled and empty levels at that k-point, which may be a defect's, lie within 0.5 eV, and the levels there are smeared by 0.05 eV. A mode's diffusivity sums its couplings to the others by the heat flux, and we gave that sum's delta function a Gaussian's standard deviation of 2.3 meV, which is four spacings of the lower half of the modes. The modes have Bose–Einstein statistics, and the structure is frozen at every temperature. Anharmonicity, the long free paths of sound waves, any electrons' heat and a film's interfaces are left out.", "known_error": "It failed its check, and can read far too low. For 17 films of silicon nitride, silicon and carbon at room temperature, it gave a median 0.7 of the measured value, and 0.4 to 1.0 for eight in ten. It told them apart no better than one constant does. Hydrogenated silicon came out at a third of the measured value, and a bulk diamond-like carbon at under a tenth. Three carbon films read 0.8 to 1.5 at room temperature, and 0.4 to 0.9 at 100 K.", "cautions": ["Some of these results are doubtful; see the notes after them."], "at_300_k_w_per_m_k": 1.56, "along_x_y_and_z_at_300_k_w_per_m_k": [1.52, 1.55, 1.62], "by_temperature_w_per_m_k": {"100 K": 0.421, "150 K": 0.75, "200 K": 1.07, "250 K": 1.34, "300 K": 1.56, "400 K": 1.88, "500 K": 2.09, "600 K": 2.22}, "notes_on_the_results": {"cautions": ["In this cell, halving or doubling the Gaussian changes the value at 100 K by 12%."]}}, "notes_on_the_results": {"remarks": ["2 of the 6 melts ended with crystallites or stacked layers, and are left out."]}, "run_times": ["r²SCAN+rVV10 relaxation, perturbation theory and Allen–Feldman sums in our DFT code (100 atoms): 359 s on 16 vCPUs (AMD EPYC)."]}